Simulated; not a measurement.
{"formula": "Mn2HfTiO6", "space_group": "R3", "property": "Bader charges", "method": {"name": "r²SCAN+U (U = 1.7 eV on Mn and 1.4 eV on Ti), with Bader's analysis of the density", "program": "our DFT code", "known_error": "In our tests on over 100 crystals, our DFT code's and VASP's mean charges of an element differed by 0.01 e in the median, and by about 0.3 e at most, in perchlorates, where our DFT code's match a calculation with all the electrons."}, "notes": ["A Bader charge is not an oxidation state: in a salt it's usually smaller, and in an alloy it also counts how the atoms share the space.", "Our own script averages the atoms' charges, and gives any maximum of the density on a bond between two like atoms of a non-metal or metalloid to those atoms.", "The values leave out spin–orbit coupling.", "The remaining notes are on the crystal's structure and ground state.", "In our tests on oxides of divalent Mn or Ni, the gap in r²SCAN with a U was mostly too narrow, by up to 1.8 eV.", "r²SCAN+U can choose the wrong magnetic order, or give one to a crystal that really has none."], "structure": {"cell": {"a": 5.298, "c": 14.039}, "sites": [["Mn", "3a", 0, 0, 0], ["Mn", "3a", 0, 0, 0.4982], ["Hf", "3a", 0, 0, 0.7177], ["Ti", "3a", 0, 0, 0.2178], ["O", "9b", 0.0483, 0.3365, 0.2829], ["O", "9b", 0.0561, 0.6976, 0.7864]], "relaxed_in": "r²SCAN+U (U = 1.7 eV on Mn and 1.4 eV on Ti)", "starting_structure": "a calculated one from the Alexandria database"}, "values": {"mean_charges_e": {"Mn": 1.53, "Hf": 2.69, "Ti": 2.4, "O": -1.36}, "mean_basin_volumes_Å3": {"Mn": 10.2, "Hf": 9.9, "Ti": 6.9, "O": 12.7}}, "ground_state": {"method": "r²SCAN+U", "program": "our DFT code", "energy_above_hull_meV_per_atom": 36, "magnetic_order": "ferrimagnetic"}, "notes_on_the_results": {"notes": ["The remaining notes are on the crystal's structure and ground state.", "Its opposed Mn moments are equal, as in an antiferromagnet, and it counts as ferrimagnetic only because no symmetry relates their sites."]}, "run_times": {"this_property": ["Our DFT code, r²SCAN+U single point with Bader charges (10 atoms, 432 k-points, spin-polarised): 25 s on 16 vCPUs (AMD EPYC)."]}}